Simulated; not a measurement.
{"formula": "NaCa2EuF8", "space_group": "I4/mmm", "property": "electric field gradients and quadrupole couplings", "method": {"name": "r²SCAN", "program": "dft", "known_error": "In our tests on 74 crystals, none a known magnet or with a U, 83 quadrupole couplings lay typically 10% from the measured ones, but small ones can be far off, and in four salts with nearly degenerate d orbitals Fe's Mössbauer splittings were mostly 1.6 to 3 times too large."}, "notes": ["The gradients are for atoms at rest. Vzz is the tensor's principal value of largest size. A coupling is the size of eQVzz/h, for the isotope's tabulated quadrupole moment Q (Stone, IAEA, INDC(NDS)-0833, 2021).", "Spin–orbit coupling is left out, which can move the gradients at and beside Eu. In our tests it moved some heavy elements' by next to nothing, and Bi's in Bi₂Se₃ by over half.", "The gradients are those of the magnetic state, whose order, uneven filling of the orbitals or slight distortion can give a site a gradient or an asymmetry that the structure's symmetry forbids. Where it makes a site's atoms differ, the largest is given. An NQR line leaves out the hyperfine field of that order, which would split it.", "The remaining notes are on the crystal's structure and ground state.", "r²SCAN puts Eu's filled 4f levels too high, which narrows the gap of a compound of divalent Eu or closes it, and its volume can be 5% too small. It also binds trivalent Eu too weakly, by about 0.6 eV for each Eu atom beyond its usual error, in our test against measurement.", "Beside the open 4f shell of trivalent Ce, Eu or Yb, the gap in r²SCAN usually opens at the 4f levels, and was 4 to 8 times too narrow in our tests on five oxides.", "r²SCAN can choose the wrong magnetic order, or give one to a crystal that really has none."], "caution": "The crystal's structure or ground state is in some doubt; see the notes after the results.", "structure": {"cell": {"a": 5.459, "c": 10.897}, "sites": [["Na", "2a", 0, 0, 0], ["Ca", "4d", 0, 0.5, 0.25], ["Eu", "2b", 0, 0, 0.5], ["F", "16m", 0.2432, 0.2432, 0.374]], "relaxed_in": "r²SCAN", "starting_structure": "a calculated one, made by putting other elements into a structure from the Materials Project or the Crystallography Open Database and relaxing it with the learned potential PET-OMat"}, "values": {"sites": {"Na": {"Vzz_1e21_V_per_m2": 0.029, "asymmetry": 0.0, "Vzz_axis": "along c", "isotope": "23Na", "quadrupole_coupling_size_MHz": 0.073, "highest_NQR_line_MHz": 0.037}, "Ca": {"Vzz_1e21_V_per_m2": 0.118, "asymmetry": 0.0, "isotope": "43Ca", "quadrupole_coupling_size_MHz": 0.116, "highest_NQR_line_MHz": 0.025}, "Eu": {"Vzz_1e21_V_per_m2": null}, "F": {"Vzz_1e21_V_per_m2": 1.73, "asymmetry": 0.78}}}, "ground_state": {"method": "r²SCAN", "program": "dft", "energy_above_hull_meV_per_atom": 0, "magnetic_order": "ferromagnetic", "kind_of_order_is_decided_in_this_method": false}, "notes_on_the_results": {"notes": ["In 10²¹ V/m², Vzz comes out as −2.95 (asymmetry 0.00) at Eu. That isn't given as a value, since the f shell isn't half full, and this calculation can't be relied on for which of its orbitals are filled.", "The remaining notes are on the crystal's structure and ground state.", "Its Eu has a moment of about 6 μB, which marks it as trivalent, or nearly so. The real trivalent ion has no moment in its ground state, since its orbital moment, which is left out here, cancels its spin. r²SCAN also puts its one empty majority-spin 4f level at or just above the Fermi level, which closes any real gap or makes it far too narrow.", "The magnetic order is undecided, since the lowest states are too close to rank with confidence.", "The gap depends on the order: in r²SCAN and on the same k-points, another state, with opposed spins and no net moment, has a gap that is 0.06 eV wider."]}, "run_times": {"this_property": ["r²SCAN single point with electric field gradients (12 atoms, 256 k-points, spin-polarised): 52 s on 4 vCPUs (Intel Xeon)."]}}